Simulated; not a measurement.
{"formula": "Ag2Pu2O7", "space_group": "C2/m", "property": "Bader charges", "method": {"name": "r²SCAN+U (U = 1 eV on Pu), with Bader's analysis of the density", "program": "our DFT code", "known_error": "In our tests on over 100 crystals, our DFT code's and VASP's mean charges of an element differed by 0.01 e in the median, and by about 0.3 e at most, in perchlorates, where our DFT code's match a calculation with all the electrons."}, "notes": ["Sites are numbered by element in the order of the structure's list, and are given only where an element's atoms differ by 0.05 e or more.", "A Bader charge is not an oxidation state: in a salt it's usually smaller, and in an alloy it also counts how the atoms share the space.", "Our own script averages the atoms' charges, and gives any maximum of the density on a bond between two like atoms of a non-metal or metalloid to those atoms.", "The values leave out spin–orbit coupling.", "The remaining notes are on the crystal's structure and ground state.", "With spin–orbit coupling a gap in r²SCAN+U is usually too narrow, so it needn't be nearer the real one than the gap without.", "r²SCAN+U can choose the wrong magnetic order, or give one to a crystal that really has none."], "caution": "The crystal's structure or ground state is in some doubt; see the notes after the results.", "values": {"mean_charges_e": {"Ag": 0.8, "Pu": 2.65, "O": -0.99}, "charges_of_unlike_sites_e": {"Ag1": 0.83, "Ag2": 0.77, "Ag3": 0.81, "Pu1": 2.75, "Pu2": 2.55, "O1": -0.92, "O2": -1.1, "O3": -0.97, "O4": -0.89, "O5": -1.07}, "mean_basin_volumes_Å3": {"Ag": 18.5, "Pu": 14.2, "O": 13.3}}, "structure": {"cell": {"a": 12.687, "b": 8.051, "c": 6.632, "beta": 110.8}, "sites": [["Ag", "2a", 0, 0, 0], ["Ag", "2b", 0, 0.5, 0], ["Ag", "4h", 0, 0.2503, 0.5], ["Pu", "4e", 0.25, 0.25, 0], ["Pu", "4i", 0.2592, 0, 0.5475], ["O", "4i", 0.1045, 0, 0.4518], ["O", "4i", 0.2826, 0, 0.9287], ["O", "4i", 0.4169, 0, 0.6316], ["O", "8j", 0.0945, 0.2097, 0.8874], ["O", "8j", 0.2498, 0.2852, 0.7002]], "relaxed_in": "r²SCAN+U (U = 1 eV on Pu)", "starting_structure": "a guess, made by putting other elements into another crystal's structure, and relaxing or resizing it with learned potentials"}, "ground_state": {"method": "r²SCAN+U", "program": "our DFT code", "energy_above_hull_meV_per_atom": 99, "magnetic_order": "antiferromagnetic"}, "notes_on_the_results": {"notes": ["The remaining notes are on the crystal's structure and ground state.", "The ground state's moments on plutonium are the spins alone, without the orbital moments that spin–orbit coupling brings. The real moments on plutonium, and their order, may be quite different, or they may vanish.", "The ground state's band edges weren't searched for again with spin–orbit coupling, so its gap with that may be too wide."]}, "run_times": {"this_property": ["Our DFT code, r²SCAN+U single point with Bader charges (44 atoms, 72 k-points, spin-polarised): 3.0 min on 16 vCPUs (Intel Xeon)."]}}